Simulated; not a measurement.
{"formula": "RhTe6I3", "space_group": "R-3c", "property": "band gap under pressure", "method": {"name": "r²SCAN+rVV10, from cells of slightly less and more volume with the shape and atoms relaxed, at 0 K", "program": "dft", "known_error": "In our tests of r²SCAN on nine mostly stiff crystals without moments, the gap's dE/d ln V was on average 1.0 eV from the measured one and its dE/dP 7 meV per GPa, though a soft crystal's error per GPa can be many times that."}, "notes": ["Its molecules, chains or layers are only weakly bound to one another, so the modulus, and any slope per GPa, is rough.", "The slopes leave out spin–orbit coupling, which can change them.", "The remaining notes are on the crystal's structure and ground state.", "Without spin–orbit coupling, a narrow gap in r²SCAN+rVV10 of a compound of Sb, Te, Hg or Tl can be too wide as well as too narrow.", "With spin–orbit coupling a gap in r²SCAN+rVV10 is usually too narrow, so it needn't be nearer the real one than the gap without."], "caution": "The crystal's structure or ground state is in some doubt; see the notes after the results.", "structure": {"cell": {"a": 15.436, "c": 9.989}, "sites": [["Rh", "6a", 0, 0, 0.25], ["Te", "36f", 0.0679, 0.1635, 0.095], ["I", "18e", 0.7319, 0, 0.25]], "relaxed_in": "r²SCAN+rVV10", "starting_structure": "a calculated one from the Materials Project"}, "values": {"gap_slope_with_pressure_meV_per_GPa": -65.4, "gap_slope_with_log_volume_eV": 1.22, "least_direct_gap_slope_with_log_volume_eV": 1.22, "hydrostatic_bulk_modulus_GPa": 18.7}, "ground_state": {"method": "r²SCAN+rVV10", "program": "dft", "energy_above_hull_meV_per_atom": 0, "band_gap_eV": 1.11, "band_gap_with_spin_orbit_eV": 1.0, "magnetic_order": "none"}, "notes_on_the_results": {"notes": ["With 2% less and more volume (steps of 0.02 in ln V), and the shape and atoms relaxed, the pressure changes by +0.41 and −0.34 GPa, which is a bulk modulus of 18.7 GPa. Each 1% of volume changes a by 0.45% and c by 0.11%.", "The r²SCAN+rVV10 gap changes by −25 meV when squeezed and by +24 meV when stretched, so dE/d ln V is 1.22 eV and dE/dP is −65.4 meV per GPa.", "The gap stays direct, so the least direct gap has nearly the same slope.", "The remaining notes are on the crystal's structure and ground state.", "The ground state's band edges weren't searched for again with spin–orbit coupling, so its gap with that may be too wide."]}, "run_times": {"this_property": ["r²SCAN+rVV10 relaxation in a fixed cell, 5 runs (20 atoms, 4×4×4 k-mesh): from 19 s to 26 s (both of those: 3 steps) on 16 vCPUs (AMD EPYC), summing to 1.9 min.", "r²SCAN+rVV10 single point with band energies, 3 runs (20 atoms, 3×3×3 k-mesh, bands at 24 k-points): 13 to 16 s each on 16 vCPUs (AMD EPYC), summing to 45 s.", "Together these used 43 vCPU-minutes."]}}